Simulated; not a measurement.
{"formula": "Ca3ScAl8", "space_group": "R3m", "property": "surface energy and work function", "of": {"face": "(1 0 -1 1)", "terminations": ["Ca, with 3 Al at 0.30 Å, Ca at 0.59 Å, Al at 1.48 Å and Sc at 2.37 Å beneath it as cut", "Al, with Ca at 0.89 Å, 3 Al at 1.19 Å and Sc at 1.49 Å beneath it as cut"]}, "method": {"name": "r²SCAN on a slab", "program": "dft", "known_error": "In our r²SCAN tests, work functions were 0.2 eV too low on average and up to 0.7 (37 faces of 16 crystals), and five elements' mean surface energies within 21% of measurement; compounds' are untested."}, "notes": ["The surface stress is rough: in our test on one face of a metal, it went from 0.8 to 1.9 N/m with the mesh and the thickness.", "The cut breaks 23.4 Ca–Al (3.24 to 3.33 Å), 13.6 Al–Al (2.74 to 2.80 Å), 5.8 Sc–Al (3.24 to 3.26 Å), 3.9 Ca–Ca (3.41 Å) and 1.9 Ca–Sc (3.40 Å) bonds per nm², for the two new faces together.", "The slab's two sides differ, so its energy and stress are their means, and any pair of numbers is in the order of the terminations.", "The slab is bare and stoichiometric. A learned potential (PET-OMat) chose its cut and starting positions, from which r²SCAN relaxed it, with its middle held. A reconstruction may have been missed, and no other thickness was tried."], "structure": {"cell": {"a": 5.566, "c": 27.252}, "sites": [["Ca", "3a", 0, 0, 0], ["Ca", "3a", 0, 0, 0.1253], ["Ca", "3a", 0, 0, 0.5008], ["Sc", "3a", 0, 0, 0.6256], ["Al", "3a", 0, 0, 0.3127], ["Al", "3a", 0, 0, 0.8128], ["Al", "9b", 0.1661, 0.8339, 0.8982], ["Al", "9b", 0.168, 0.832, 0.3941]], "relaxed_in": "r²SCAN", "starting_structure": "a calculated one from the Alexandria database", "slab": {"atoms": 36, "thickness_A": 14.2, "surface_cell": {"a": 5.57, "b": 9.64, "gamma": 106.8}}}, "values": {"mean_surface_energy_J_per_m2": 1.04, "work_function_eV": [3.2, 3.54], "mean_tensile_surface_stress_averaged_over_directions_N_per_m": 1.1, "outer_atoms_move_out_from_slab_middle_A": [{"Ca": 0.14}, {"Al": -0.31}]}, "ground_state": {"method": "r²SCAN", "program": "dft", "energy_above_hull_meV_per_atom": 27, "magnetic_order": "none"}, "notes_on_the_results": {"notes": ["Another cut of this face gives 1.04 J/m², as the mean of its two sides."]}, "run_times": {"this_property": ["The learned potential PET-OMat, first guess at the structure, which DFT may not use (12 atoms): 9 s on 4 vCPUs (Intel Xeon).", "The learned potential PET-OMat, screening and relaxations of candidate slabs, 3 runs (at most 112 atoms): from 49 s (1 face) to 6.1 min (12 faces) on 16 vCPUs, summing to 8.5 min.", "r²SCAN relaxation in a fixed cell, 6 runs (cell with vacuum): from 10 s (24 atoms, 49 k-points, 5 steps) to 2.3 min (48 atoms, 28 k-points, 5 steps) on 16 vCPUs, summing to 6.6 min.", "r²SCAN single point, 11 runs: from 21 s (24 atoms, 100 k-points, cell with vacuum) to 82 s (36 atoms, 60 k-points, cell with vacuum) on 16 vCPUs, summing to 9.3 min.", "Together these used 6.5 vCPU-hours.", "These runs were for 6 cuts of its faces together."]}}